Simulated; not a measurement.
{"series": "elimination from an adsorbed fragment, as the crystal changes (reaction: SiH₂Cl* → SiH* + HCl(g); face: (001)-2×1; cover of the other sites: H; site: the two atoms of one dimer)", "what_changes": "the crystal", "about": "These values are gathered from the members' own records, and the series may have further members that aren't given here. A pair of members is compared in the methods that have both. The methods disagree on it if two put it in opposite orders, each by more than any stated margin, and it's otherwise too close to tell if one is within that margin. Signs are counted likewise. A percentage is null where the mean size is within the margin. Agreement between methods doesn't show that they're right.", "quantities": [{"quantity": "the barrier from the lowest earlier minimum on the surface to the saddle, in eV", "methods_and_checks": ["Plane-wave PAW DFT on slabs in the DFT code, with no zero-point terms. A learned potential proposed the structures, r²SCAN+rVV10 converged them, and any other method is a single point on those. This sort of step hasn't been checked against measurements. Where 17 of our saddles' energies from the gas were set against experiments, mostly for small molecules on silicon and metals, r²SCAN+rVV10 was off by 0.38 eV on average (70% of their mean size), and too low in 16. On the same structures the error was 0.30 eV (55%) in rev-vdW-DF2, 0.28 eV (51%) in RPBE. RPBE has no dispersion term, so can put a state that dispersion binds, as it does a large adsorbed molecule, far too high. The methods' agreement is therefore also counted without it. A value “on a cluster” is a hybrid's on the slab, corrected to the named method on a cluster that is cut from it, and so isn't independent of that hybrid's."], "members": [{"member": "Ge, at the two atoms of one dimer (Ge–SiH₂Cl and Ge–H)", "r²SCAN+rVV10": 2.88, "CCSD(T) on a cluster": 3.22, "HSE06-D3(BJ)": 2.94, "rev-vdW-DF2": 2.64, "RPBE": 2.74, "ωB97M-V": 3.24}, {"member": "Si, at the two atoms of one dimer (Si–SiH₂Cl and Si–H)", "r²SCAN+rVV10": 2.9, "CCSD(T) on a cluster": 3.17, "HSE06-D3(BJ)": 2.91, "rev-vdW-DF2": 2.66, "RPBE": 2.75, "ωB97M-V": 3.16}], "agreement": {"margin": 0.03, "all methods but CCSD(T) on a cluster and RPBE": {"on_each_member's_sign": {"agree": 2, "disagree": 0}, "on_each_pair's_order": {"agree": 0, "disagree": 0, "too_close_to_tell": 1}}, "all methods": {"on_each_member's_sign": {"agree": 2, "disagree": 0}, "on_each_pair's_order": {"agree": 0, "disagree": 0, "too_close_to_tell": 1}}, "HSE06-D3(BJ) against r²SCAN+rVV10": {"on_each_member's_sign": {"agree": 2, "disagree": 0}, "on_each_pair's_order": {"agree": 0, "disagree": 0, "too_close_to_tell": 1}, "mean_difference": 0.035, "mean_absolute_difference_as_percent_of_the_mean_size": 1.2, "mean_absolute_difference_in_changes_between_members_as_percent_of_their_mean_size": null}, "rev-vdW-DF2 against r²SCAN+rVV10": {"on_each_member's_sign": {"agree": 2, "disagree": 0}, "on_each_pair's_order": {"agree": 0, "disagree": 0, "too_close_to_tell": 1}, "mean_difference": -0.24, "mean_absolute_difference_as_percent_of_the_mean_size": 8.3, "mean_absolute_difference_in_changes_between_members_as_percent_of_their_mean_size": null}, "ωB97M-V against r²SCAN+rVV10": {"on_each_member's_sign": {"agree": 2, "disagree": 0}, "on_each_pair's_order": {"agree": 0, "disagree": 0, "too_close_to_tell": 1}, "mean_difference": 0.31, "mean_absolute_difference_as_percent_of_the_mean_size": 10.7, "mean_absolute_difference_in_changes_between_members_as_percent_of_their_mean_size": null}, "CCSD(T) on a cluster against r²SCAN+rVV10": {"on_each_member's_sign": {"agree": 2, "disagree": 0}, "on_each_pair's_order": {"agree": 0, "disagree": 0, "too_close_to_tell": 1}, "mean_difference": 0.305, "mean_absolute_difference_as_percent_of_the_mean_size": 10.6, "mean_absolute_difference_in_changes_between_members_as_percent_of_their_mean_size": null}, "RPBE against r²SCAN+rVV10": {"on_each_member's_sign": {"agree": 2, "disagree": 0}, "on_each_pair's_order": {"agree": 0, "disagree": 0, "too_close_to_tell": 1}, "mean_difference": -0.145, "mean_absolute_difference_as_percent_of_the_mean_size": 5.0, "mean_absolute_difference_in_changes_between_members_as_percent_of_their_mean_size": null}}}, {"quantity": "the largest rise on the whole way from the reactants to the products, any desorption included, in eV", "methods_and_checks": ["Plane-wave PAW DFT on slabs in the DFT code, with no zero-point terms. A learned potential proposed the structures, r²SCAN+rVV10 converged them, and any other method is a single point on those. This sort of step hasn't been checked against measurements. Where 17 of our saddles' energies from the gas were set against experiments, mostly for small molecules on silicon and metals, r²SCAN+rVV10 was off by 0.38 eV on average (70% of their mean size), and too low in 16. On the same structures the error was 0.30 eV (55%) in rev-vdW-DF2, 0.28 eV (51%) in RPBE. RPBE has no dispersion term, so can put a state that dispersion binds, as it does a large adsorbed molecule, far too high. The methods' agreement is therefore also counted without it. A value “on a cluster” is a hybrid's on the slab, corrected to the named method on a cluster that is cut from it, and so isn't independent of that hybrid's."], "members": [{"member": "Ge, at the two atoms of one dimer (Ge–SiH₂Cl and Ge–H)", "r²SCAN+rVV10": 2.88, "CCSD(T) on a cluster": 3.22, "HSE06-D3(BJ)": 2.94, "rev-vdW-DF2": 2.64, "RPBE": 2.74, "ωB97M-V": 3.24}, {"member": "Si, at the two atoms of one dimer (Si–SiH₂Cl and Si–H)", "r²SCAN+rVV10": 2.9, "CCSD(T) on a cluster": 3.17, "HSE06-D3(BJ)": 2.91, "rev-vdW-DF2": 2.66, "RPBE": 2.75, "ωB97M-V": 3.16}], "agreement": {"margin": 0.03, "all methods but CCSD(T) on a cluster and RPBE": {"on_each_member's_sign": {"agree": 2, "disagree": 0}, "on_each_pair's_order": {"agree": 0, "disagree": 0, "too_close_to_tell": 1}}, "all methods": {"on_each_member's_sign": {"agree": 2, "disagree": 0}, "on_each_pair's_order": {"agree": 0, "disagree": 0, "too_close_to_tell": 1}}, "HSE06-D3(BJ) against r²SCAN+rVV10": {"on_each_member's_sign": {"agree": 2, "disagree": 0}, "on_each_pair's_order": {"agree": 0, "disagree": 0, "too_close_to_tell": 1}, "mean_difference": 0.035, "mean_absolute_difference_as_percent_of_the_mean_size": 1.2, "mean_absolute_difference_in_changes_between_members_as_percent_of_their_mean_size": null}, "rev-vdW-DF2 against r²SCAN+rVV10": {"on_each_member's_sign": {"agree": 2, "disagree": 0}, "on_each_pair's_order": {"agree": 0, "disagree": 0, "too_close_to_tell": 1}, "mean_difference": -0.24, "mean_absolute_difference_as_percent_of_the_mean_size": 8.3, "mean_absolute_difference_in_changes_between_members_as_percent_of_their_mean_size": null}, "ωB97M-V against r²SCAN+rVV10": {"on_each_member's_sign": {"agree": 2, "disagree": 0}, "on_each_pair's_order": {"agree": 0, "disagree": 0, "too_close_to_tell": 1}, "mean_difference": 0.31, "mean_absolute_difference_as_percent_of_the_mean_size": 10.7, "mean_absolute_difference_in_changes_between_members_as_percent_of_their_mean_size": null}, "CCSD(T) on a cluster against r²SCAN+rVV10": {"on_each_member's_sign": {"agree": 2, "disagree": 0}, "on_each_pair's_order": {"agree": 0, "disagree": 0, "too_close_to_tell": 1}, "mean_difference": 0.305, "mean_absolute_difference_as_percent_of_the_mean_size": 10.6, "mean_absolute_difference_in_changes_between_members_as_percent_of_their_mean_size": null}, "RPBE against r²SCAN+rVV10": {"on_each_member's_sign": {"agree": 2, "disagree": 0}, "on_each_pair's_order": {"agree": 0, "disagree": 0, "too_close_to_tell": 1}, "mean_difference": -0.145, "mean_absolute_difference_as_percent_of_the_mean_size": 5.0, "mean_absolute_difference_in_changes_between_members_as_percent_of_their_mean_size": null}}}, {"quantity": "the reaction energy, in eV", "methods_and_checks": ["Plane-wave PAW DFT on slabs in the DFT code, with no zero-point terms. A learned potential proposed the structures, r²SCAN+rVV10 converged them, and any other method is a single point on those. This sort of step hasn't been checked against measurements. Where 17 of our saddles' energies from the gas were set against experiments, mostly for small molecules on silicon and metals, r²SCAN+rVV10 was off by 0.38 eV on average (70% of their mean size), and too low in 16. On the same structures the error was 0.30 eV (55%) in rev-vdW-DF2, 0.28 eV (51%) in RPBE. RPBE has no dispersion term, so can put a state that dispersion binds, as it does a large adsorbed molecule, far too high. The methods' agreement is therefore also counted without it. A value “on a cluster” is a hybrid's on the slab, corrected to the named method on a cluster that is cut from it, and so isn't independent of that hybrid's."], "members": [{"member": "Ge, at the two atoms of one dimer (Ge–SiH₂Cl and Ge–H)", "r²SCAN+rVV10": 2.8, "CCSD(T) on a cluster": 2.78, "HSE06-D3(BJ)": 2.71, "rev-vdW-DF2": 2.54, "RPBE": 2.46, "ωB97M-V": 2.79}, {"member": "Si, at the two atoms of one dimer (Si–SiH₂Cl and Si–H)", "r²SCAN+rVV10": 2.86, "CCSD(T) on a cluster": 2.88, "HSE06-D3(BJ)": 2.78, "rev-vdW-DF2": 2.63, "RPBE": 2.53, "ωB97M-V": 2.85}], "agreement": {"margin": 0.03, "all methods but CCSD(T) on a cluster and RPBE": {"on_each_member's_sign": {"agree": 2, "disagree": 0}, "on_each_pair's_order": {"agree": 1, "disagree": 0}}, "all methods": {"on_each_member's_sign": {"agree": 2, "disagree": 0}, "on_each_pair's_order": {"agree": 1, "disagree": 0}}, "HSE06-D3(BJ) against r²SCAN+rVV10": {"on_each_member's_sign": {"agree": 2, "disagree": 0}, "on_each_pair's_order": {"agree": 1, "disagree": 0}, "mean_difference": -0.085, "mean_absolute_difference_as_percent_of_the_mean_size": 3.0, "mean_absolute_difference_in_changes_between_members_as_percent_of_their_mean_size": 16.7}, "rev-vdW-DF2 against r²SCAN+rVV10": {"on_each_member's_sign": {"agree": 2, "disagree": 0}, "on_each_pair's_order": {"agree": 1, "disagree": 0}, "mean_difference": -0.245, "mean_absolute_difference_as_percent_of_the_mean_size": 8.7, "mean_absolute_difference_in_changes_between_members_as_percent_of_their_mean_size": 50.0}, "ωB97M-V against r²SCAN+rVV10": {"on_each_member's_sign": {"agree": 2, "disagree": 0}, "on_each_pair's_order": {"agree": 1, "disagree": 0}, "mean_difference": -0.01, "mean_absolute_difference_as_percent_of_the_mean_size": 0.4, "mean_absolute_difference_in_changes_between_members_as_percent_of_their_mean_size": 0.0}, "CCSD(T) on a cluster against r²SCAN+rVV10": {"on_each_member's_sign": {"agree": 2, "disagree": 0}, "on_each_pair's_order": {"agree": 1, "disagree": 0}, "mean_difference": 0.0, "mean_absolute_difference_as_percent_of_the_mean_size": 0.7, "mean_absolute_difference_in_changes_between_members_as_percent_of_their_mean_size": 66.7}, "RPBE against r²SCAN+rVV10": {"on_each_member's_sign": {"agree": 2, "disagree": 0}, "on_each_pair's_order": {"agree": 1, "disagree": 0}, "mean_difference": -0.335, "mean_absolute_difference_as_percent_of_the_mean_size": 11.8, "mean_absolute_difference_in_changes_between_members_as_percent_of_their_mean_size": 16.7}}}]}